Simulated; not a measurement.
{"formula": "Cs3Nb2AsSe11", "space_group": "Cc", "property": "relaxed structure and ground state", "method": {"name": "r²SCAN", "program": "dft", "in_general": "The crystal is relaxed with density functional theory in a plane-wave PAW code, using r²SCAN, a meta-GGA functional, with spin. DFT starts from a learned potential's guess (PET-MAD or PET-OMat) where that lies near the starting structure, and from the starting structure too where the guess goes far. A few collinear magnetic orders are tried wherever a moment survives, and the relaxation keeps the starting symmetry unless such an order lowers it. All this is at 0 K, for perfectly ordered crystals, without zero-point energy, spin–orbit coupling, a Hubbard U or long-range dispersion forces."}, "values": {"volume_Å3_per_atom": 33.01, "density_g_per_cm3": 4.52, "formation_energy_eV_per_atom": -0.906, "cohesive_energy_eV_per_atom": 3.59, "band_gap_eV": 1.46, "least_direct_gap_eV": 1.55, "magnetic_order": "none"}, "structure": {"cell": {"a": 15.47, "b": 14.119, "c": 10.371, "beta": 97.72}, "sites": [["Cs", "4a", 0, 0.0686, 0], ["Cs", "4a", 0.1094, 0.4197, 0.7601], ["Cs", "4a", 0.2517, 0.0757, 0.6687], ["Nb", "4a", 0.1965, 0.2323, 0.2741], ["Nb", "4a", 0.3802, 0.3, 0.0897], ["As", "4a", 0.463, 0.167, 0.8323], ["Se", "4a", 0.0257, 0.165, 0.6712], ["Se", "4a", 0.0905, 0.3062, 0.0872], ["Se", "4a", 0.1125, 0.337, 0.4286], ["Se", "4a", 0.1331, 0.0889, 0.3289], ["Se", "4a", 0.2053, 0.2121, 0.0235], ["Se", "4a", 0.2954, 0.4558, 0.0294], ["Se", "4a", 0.2999, 0.4029, 0.2452], ["Se", "4a", 0.3191, 0.2604, 0.47], ["Se", "4a", 0.3627, 0.1761, 0.292], ["Se", "4a", 0.3936, 0.1161, 0.0182], ["Se", "4a", 0.3982, 0.3197, 0.8407]], "relaxed_in": "r²SCAN", "starting_structure": "a measured one from the Crystallography Open Database", "before_relaxation": {"space_group": "Cc", "cell": {"a": 15.254, "b": 13.748, "c": 10.187, "beta": 98.37}, "sites": [["Cs", "4a", 0, 0.0683, 0], ["Cs", "4a", 0.1088, 0.4239, 0.7581], ["Cs", "4a", 0.2521, 0.0761, 0.6726], ["Nb", "4a", 0.1986, 0.2302, 0.2736], ["Nb", "4a", 0.3805, 0.2973, 0.0875], ["As", "4a", 0.4662, 0.1649, 0.8272], ["Se", "4a", 0.0277, 0.1669, 0.6697], ["Se", "4a", 0.0895, 0.3078, 0.084], ["Se", "4a", 0.1156, 0.336, 0.4323], ["Se", "4a", 0.1316, 0.0873, 0.3293], ["Se", "4a", 0.2045, 0.2109, 0.0186], ["Se", "4a", 0.2949, 0.4583, 0.0279], ["Se", "4a", 0.3017, 0.4036, 0.2461], ["Se", "4a", 0.3247, 0.2558, 0.4738], ["Se", "4a", 0.3655, 0.17, 0.2918], ["Se", "4a", 0.3957, 0.1104, 0.0126], ["Se", "4a", 0.3973, 0.3198, 0.8341]]}}, "measured": ["Measured at an unlisted temperature: a = 15.254 Å, b = 13.748 Å, c = 10.187 Å and β = 98.37° (Do and Kanatzidis, Journal of Alloys and Compounds 381, 41, 2004; COD 1536475). The relaxed volume is 6.2% larger. In the measured cell, the relaxed fractional coordinates put every atom within 0.11 Å of its measured place."], "notes_on_the_results": {"notes": ["Relaxed Cs₃Nb₂AsSe₁₁: space group Cc, 34 atoms in the primitive cell, 33.01 Å³ per atom, 4.52 g/cm³", "Neighbours: Cs1 has 11 Se at 3.59 to 4.35 Å [1 more Se at 4.57 Å]. Cs2 has 11 Se at 3.64 to 4.35 Å and 1 As at 4.28 Å [1 more Se at 4.65 Å]. Cs3 has 10 Se at 3.51 to 4.37 Å and 1 As at 3.71 Å [2 more Se at 4.69 to 4.80 Å]. Nb1 has 7 Se at 2.35 to 2.93 Å [distorted NbSe₇ pentagonal bipyramid]. Nb2 has 7 Se at 2.35 to 2.97 Å [distorted NbSe₇ pentagonal bipyramid]. As has 3 Se (1 at 2.38, 1 at 2.39 and 1 at 2.44 Å) and 2 Cs at 3.71 and 4.28 Å. Se1 and Se4 have 1 Nb at 2.35 Å and 4 Cs at 3.51 to 3.89 Å. Se2 and Se6 have 1 Se at 2.35 to 2.38 Å, 1 Nb at 2.59 to 2.60 Å (Se–Se–Nb 63 to 64°) and 3 Cs (2 at 3.59 to 3.80 and 1 at 4.26 to 4.35 Å). Se3 has 1 As at 2.39 Å, 1 Nb at 2.65 Å (As–Se–Nb 105°) and 2 Cs at 3.64 and 3.85 Å. Se5 has 1 Se at 2.38 Å, 2 Nb at 2.64 and 2.97 Å and 4 Cs at 3.75 to 4.36 Å. Se7 has 1 Se at 2.35 Å, 2 Nb at 2.61 and 2.93 Å and 2 Cs at 3.81 and 3.89 Å. Se8 has 1 Se at 2.37 Å, 1 Nb at 2.62 Å (Se–Se–Nb 65°) and 2 Cs at 3.56 and 3.68 Å. Se9 has 1 Se at 2.37 Å, 2 Nb at 2.67 and 2.77 Å and 2 Cs at 4.08 and 4.10 Å. Se10 and Se11 have 1 As at 2.38 to 2.44 Å, 1 Nb at 2.65 to 2.72 Å (As–Se–Nb 90 to 92°) and 3 Cs at 3.93 to 4.37 Å. The shortest Nb–Nb distance is 3.75 Å.", "Formation energy: −0.906 eV per atom, from bcc Cs (space group Im-3m), bcc Nb (space group Im-3m), black As (space group Cmce, not its usual form) and trigonal Se (space group P3_121).", "Magnetism: no moments survive from a start with parallel spins.", "Band gap (r²SCAN): 1.46 eV, indirect, from Γ to a point near k = (0.85, 0, −0.53). The least direct gap is 1.55 eV, at a point near k = (0.83, 0, −0.5). Here k is in the reciprocal axes of the conventional cell."]}, "run_times": {"this_calculation": ["The learned potential PET-MAD, first guess at the structure, which DFT may not use (34 atoms): 17 s on 4 vCPUs (AMD EPYC).", "r²SCAN single point, 2 runs (34 atoms): 37 s (12 k-points, spin-polarised) and 48 s (48 k-points) on 16 vCPUs.", "r²SCAN relaxation (34 atoms, 12 k-points, 9 steps): 84 s on 16 vCPUs (AMD EPYC).", "r²SCAN single point with band energies, 3 runs (34 atoms, 12 k-points): from 69 s (bands at 37 k-points) to 84 s (bands at 30 k-points) on 16 vCPUs (AMD EPYC), summing to 3.7 min.", "Together these used 1.8 vCPU-hours."]}}